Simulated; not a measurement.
{"formula": "FeNbF6", "space_group": "P-1", "property": "refractive index and optical absorption", "method": {"name": "r²SCAN+U by independent particles, moved to HSE06's gap, without excitons, local fields, phonons or spin–orbit coupling", "program": "dft", "known_error": "We have no test on magnets, and in our tests on 54 other crystals with direct gaps over 1.2 eV, it missed the refractive index measured below the gap by 3% on average."}, "notes": ["The onsets share the error of HSE06's gap. In our tests on 44 magnetic insulators of 3d metals, HSE06 missed the measured gap, mostly an edge of absorption, by 0.7 eV on average, and was usually too wide.", "Coordinates of k are in the reciprocal axes of the conventional cell.", "The remaining notes are on the crystal's structure and ground state.", "r²SCAN+U can choose the wrong magnetic order, or give one to a crystal that really has none."], "caution": "Some of these results are doubtful; see the notes after them.", "values": {"refractive_index_at_long_wavelengths": 1.57, "electronic_permittivity": 2.48, "refractive_index_at_589_nm": 1.63, "refractive_index_at_589_nm_by_polarisation": {"along a": 1.6, "nearly perpendicular to the ac plane": 1.62, "at 29° from c": 1.67}, "birefringence_at_long_wavelengths": 0.044, "birefringence_at_589_nm": 0.072, "abbe_number": null, "onset_of_direct_absorption_at_1_per_μm_eV": 2.32, "onset_above_band_gap_eV": 0.15, "onset_of_direct_absorption_at_10_per_μm_eV": 3.69, "direct_absorption_at_589_nm_per_μm": 0, "efficiency_of_an_ideal_solar_cell_0.5_μm_thick_by_direct_absorption_percent": 6.3}, "structure": {"cell": {"a": 5.17, "b": 5.207, "c": 5.779, "alpha": 90.35, "beta": 119.18, "gamma": 118}, "sites": [["Fe", "1a", 0, 0, 0], ["Nb", "1g", 0, 0.5, 0.5], ["F", "2i", 0.1161, 0.2617, 0.7499], ["F", "2i", 0.1182, 0.3741, 0.2621], ["F", "2i", 0.5049, 0.1299, 0.2516]], "relaxed_in": "r²SCAN+U (U = 2.5 eV on Fe)", "starting_structure": "a measured one from the Crystallography Open Database"}, "ground_state": {"method": "r²SCAN+U", "program": "dft", "energy_above_hull_meV_per_atom": 2, "magnetic_order": "ferrimagnetic"}, "notes_on_the_results": {"notes": ["Every transition is moved up by 1.51 eV, which makes the least direct gap 2.32 eV, as in HSE06. The band gap in HSE06 is 2.16 eV, and without phonons nothing is absorbed between the two.", "The transition across r²SCAN+U's least direct gap, at a point near k = (−0.36, 0.44, 0.54), is forbidden or nearly so: its Kane energy 2|p|²/m is under 0.01 eV. No transition at that point up to 3.0 eV higher has a mean Kane energy of 1 eV.", "The polarisations' onsets lie close together: their spread, from where one reaches 1 per μm to where all do, is 0.04 eV.", "Up to 9 eV, the mean ε₂, smoothed, has peaks of 1.4 at 3.8 eV, 0.48 at 4.5 eV, 0.62 at 6.4 eV and 2.6 at 8.8 eV.", "The mean index doesn't rise from 656 nm to 486, where it is 1.61 and 1.55, so it has no Abbe number.", "Sunlight (AM1.5G) offers 11.3 mA/cm² above the band gap of 2.16 eV, of which a film 500 nm thick on a mirror, with no reflection at its front, absorbs 3.7. With only the radiative loss of a perfect absorber with that gap, a film's efficiency would be 6.3%. That is as uncertain as the absorption near the edge.", "The shift exceeds the gap that it corrects, so the strength of the absorption near the edge is uncertain. Where that absorption is strong, the index is uncertain too, even at long wavelengths. In a magnet one shift for all transitions is crude, and those within an ion's own shell, which colour many such crystals, are missing.", "The remaining notes are on the crystal's structure and ground state.", "The crystal has moments on Nb, which has no U, and in our tests on such compounds the gap in r²SCAN+U was typically a third of HSE06's."]}, "run_times": {"this_property": ["HSE06 single point with band energies (8 atoms, 4×4×4 k-mesh, bands at 1 k-point, spin-polarised): 1.8 min on 16 vCPUs (AMD EPYC).", "r²SCAN+U single point with independent-particle optics, 2 runs (8 atoms, 392 k-points, spin-polarised): 35 s (1 k-point for the optics, 22 empty bands) and 3.6 min (35 empty bands) on 16 vCPUs (AMD EPYC).", "Together these used 94 vCPU-minutes."]}}